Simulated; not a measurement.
{"formula": "NiRhZn3", "space_group": "Cmcm", "property": "electric field gradients and quadrupole couplings", "method": {"name": "r²SCAN", "program": "our DFT code", "known_error": "In our tests on 74 crystals, 83 quadrupole couplings of various elements lay typically 10% from the measured ones, and within 25% four times in five, though small ones can be far off."}, "notes": ["The gradients are for atoms at rest. Vzz is the tensor's principal value of largest size. A coupling is the size of eQVzz/h, for the isotope's tabulated quadrupole moment Q (Stone, IAEA, INDC(NDS)-0833, 2021). A site's number counts its element's sites in the structure's order.", "The gradient at Ni is less sure than the known error says. In our repeats of gradients over 0.3 × 10²¹ V/m² that passed our other checks, our DFT code's and VASP's sizes differed by over a quarter at 17 of 48 sites of Ni and 12 of 44 of Ir, against 4% of all others."], "caution": "Some of these results are doubtful; see the notes after them.", "values": {"sites": {"Ni": {"Vzz_1e21_V_per_m2": 0.57, "asymmetry": 0.22, "isotope": "61Ni", "quadrupole_coupling_size_MHz": 2.22, "highest_NQR_line_MHz": 1.12}, "Rh": {"Vzz_1e21_V_per_m2": 0.55, "asymmetry": 0.53}, "Zn1": {"Vzz_1e21_V_per_m2": 1.63, "asymmetry": 0.85, "Vzz_axis": "along a", "isotope": "67Zn", "quadrupole_coupling_size_MHz": 4.82, "highest_NQR_line_MHz": 1.3}, "Zn2": {"Vzz_1e21_V_per_m2": 0.14, "asymmetry": 0.22, "Vzz_axis": "along b", "isotope": "67Zn", "quadrupole_coupling_size_MHz": 0.422, "highest_NQR_line_MHz": 0.125}, "Zn3": {"Vzz_1e21_V_per_m2": -2.07, "asymmetry": 0.15, "Vzz_axis": "along a", "isotope": "67Zn", "quadrupole_coupling_size_MHz": 6.11, "highest_NQR_line_MHz": 1.82}}}, "structure": {"cell": {"a": 4.123, "b": 15.041, "c": 4.123}, "sites": [["Ni", "4c", 0, 0.151, 0.25], ["Rh", "4c", 0, 0.3491, 0.25], ["Zn", "4c", 0, 0.5533, 0.25], ["Zn", "4c", 0, 0.7498, 0.25], ["Zn", "4c", 0, 0.9449, 0.25]], "relaxed_in": "r²SCAN", "starting_structure": "a calculated one from the Alexandria database"}, "ground_state": {"method": "r²SCAN", "program": "our DFT code", "energy_above_hull_meV_per_atom": 50, "magnetic_order": "none"}, "notes_on_the_results": {"notes": ["At Zn2, a coarser mesh of k-points changes the gradient by 7%.", "At Ni and Rh, a coarser mesh of k-points may change the gradient by up to a quarter, or by 0.04 × 10²¹ V/m² where it is small.", "Where the asymmetry is near 1, Vzz's sign and axis say little."]}, "run_times": {"this_property": ["Our DFT code, r²SCAN single point with electric field gradients, 2 runs (10 atoms): 17 s (1,584 k-points) and 40 s (3,234 k-points) on 16 vCPUs (AMD EPYC)."]}}